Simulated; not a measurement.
{"fragment": "SiI2OH", "formula": "SiHOI2", "face": "Mo₅Si₃(110)", "about": "Part of a network of reactions for the thermal atomic layer deposition of Mo5Si3 on itself. The slab was cut from the crystal at rev-vdW-DF2's lattice (a = 9.661, c = 4.905 Å), and is 6.8 Å thick, with its lowest 39% of atoms held and Si outermost. In rev-vdW-DF2 it had the lowest surface energy of 18 endings of 3 low-index faces that aren't polar, each in its smallest cell, at chemical potentials midway between those of the film's equilibria with its two neighbouring solids. In rev-vdW-DF2's tests of this slab with Cl, CO and an adatom, a finer k-mesh than the energies' moved an energy of adsorption by up to 0.01 eV (0.7%), a wider cell (where the site was the same) by 0.010 eV (0.5%), and more held layers by 0.11 eV (5.8%), where the percentages are of those energies' mean size.", "method": "Plane-wave PAW DFT. rev-vdW-DF2 made the structures and vibrations, from starts that learned potentials proposed, and r²SCAN+rVV10, optB88-vdW and RPBE are single points on those structures. optB88-vdW is close kin to rev-vdW-DF2, so their agreement shows little, and RPBE has no dispersion, so it binds large fragments too weakly. A star marks what is adsorbed. Each fragment is alone in its cell on a clean face, where a film that grows is crowded and rough. Energies are electronic, with no zero-point energy unless they say so. The slab is Mo30Si24, with its lowest 21 atoms held, in a cell of 1.01 nm² by 22.5 Å, with a dipole correction. Its k-mesh is 2×2 shifted for structures and 3×3 for energies, which are extrapolated from a Gaussian smearing of 0.2 eV. Each energy had a search for lower electronic states. rev-vdW-DF2's also tested for a magnet, and the other methods have spin only where it found one. Free molecules and solids were relaxed in rev-vdW-DF2 too, in cells and meshes of their own, and each method has one cutoff for them and the slab. Atoms count as bonded within 1.22 times the sum of their covalent radii plus 0.1 Å, and hollows of different stacking aren't told apart. Wavenumbers are with the slab held still, so by the reduced mass the stretch of a bond to one of its atoms is too low, by up to about half where that atom is much the lighter.", "search": "The learned potential PET-MAD relaxed 112 starts, which were made by docking it at random sites. It then tried 64 changes to the lowest. Another learned potential relaxed 144 more starts. DFT relaxed 5 of the proposed structures.", "known_errors": ["Against 9 binding energies of H, O and small molecules on Ru, Rh and Ir, derived from measurements, the mean absolute error was 0.33 eV (29% of the mean size) in rev-vdW-DF2, 0.49 (43%) in r²SCAN+rVV10, 0.33 (29%) in optB88-vdW and 0.29 (25%) in RPBE. In rev-vdW-DF2, all of them were too strong. RPBE's error is mostly that of NH₃ and two alkanes, which it binds too weakly or not at all. In rev-vdW-DF2, 7 differences between them of over 0.2 eV (0.61 on average) were 25% off, and 100% had the right sign. So rev-vdW-DF2 missed our pass mark (0.2 eV and 25%, with differences under 50% off and 85% right in sign). Trends between faces are barely tested. No measured case had a halogen, a precursor or a large ligand, or was on Mo or a compound.", "A random 75 early fragments were searched again, about three times as hard and from another seed. In rev-vdW-DF2 that found a state over 0.1 eV lower (3% of a mean formation energy) in 6 of them, by at most 0.8 eV. The larger ones among them had had about 50 to 65 starts on PET-MAD, where later ones have 112."], "first_starts_that_became_something_else_on_PET-MAD": {"SiIOH* + I*": 26, "SiOH* + 2 I*": 5}, "formation_energy_eV": {"reaction": "H2O(g) + SiH4(g) + 2 HI(g) → SiI2OH* + 3.5 H2(g)", "rev-vdW-DF2": -3.79, "r²SCAN+rVV10": -3.92, "optB88-vdW": -3.89, "RPBE": -2.31, "range": "1.61 eV, 46% of their mean size (0.13 eV without RPBE)", "signs": "agree"}, "in_rev-vdW-DF2": {"bonded": "O to 1 Mo; Si to 2 Mo", "bonds_to_the_slab_Å": {"O1–Mo(s)": [2.27], "Si3–Mo(s)": [2.47, 3.11]}, "own_bonds_Å": {"O1–H2": 0.98, "O1–Si3": 1.72, "Si3–I4": 2.52, "Si3–I5": 2.52}, "bader_charge_e": -0.36, "bader_charges_e": {"O1": -1.38, "H2": 0.58, "Si3": 1.38, "I4": -0.46, "I5": -0.47}, "work_function_eV": {"clean": 4.92, "with_it": 5.06}, "d_band_centre_of_the_bonded_atoms_when_clean_eV": -0.32, "largest_move_of_a_slab_atom_Å": 0.18, "wavenumbers_cm-1": "13 31 34 55 60 107 192 199 294 325 353 411 698 864 3579", "poses_and_their_eV_above_it_on_the_structures_mesh": [["O to 1 Mo; Si to 2 Mo", 0.0], ["Si to 1 Si; I to 2 Mo (×2)", 0.01], ["Si to 1 Mo and 1 Si; I to 1 Mo", 0.21], ["Si to 1 Mo and 1 Si; I to 1 Mo", 0.24]], "structure_Å": "O1 0.00 0.00 1.38; H2 0.10 0.74 2.01; Si3 -1.33 -1.09 1.46; I4 -0.50 -2.87 3.04; I5 -2.97 0.25 2.84; Mo(s) 0.14 0.40 -0.85; Mo(s) -1.78 -1.65 -0.90"}, "doubts": ["Some of these results are doubtful; see the notes after them."], "notes_on_the_results": {"doubts": ["In DFT 1 of its 5 starts didn't stay whole, and the lowest of those became SiIOH* + I*, so this minimum may be a high and short-lived one, whose energy is no guide to how strongly the face binds it."]}, "run_times": ["a search for a fragment's poses with the learned potential PET-MAD (59 atoms): 263 s on 16 vCPUs (AMD EPYC).", "relaxations with a learned potential, and not DFT (59 atoms): 20 s on one shared H100.", "rev-vdW-DF2 relaxation of a slab, 6 runs (54 to 59 atoms): 20 to 151 s each on 16 vCPUs (AMD EPYC, Intel Xeon).", "rev-vdW-DF2 single point on a slab, with a search for lower electronic states, 4 runs (54 to 59 atoms): 14 to 494 s each on 16 vCPUs (AMD EPYC, Intel Xeon).", "r²SCAN+rVV10 single point on a slab, with a search for lower electronic states, 2 runs (54 to 59 atoms): 76 to 105 s each on 16 vCPUs (AMD EPYC, Intel Xeon).", "optB88-vdW single point on a slab, with a search for lower electronic states, 2 runs (54 to 59 atoms): 19 to 38 s each on 16 vCPUs (AMD EPYC).", "RPBE single point on a slab, with a search for lower electronic states, 2 runs (54 to 59 atoms): 16 to 36 s each on 16 vCPUs (AMD EPYC).", "rev-vdW-DF2 force constants of an adsorbate by finite differences in the DFT code (59 atoms): 247 s on 16 vCPUs (AMD EPYC)."]}